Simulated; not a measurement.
{"subject": "a clean grain boundary", "material": "Ag (fcc)", "boundary": "Σ7 (321)[-111] symmetric tilt boundary", "method": "Plane-wave PAW DFT in our DFT code, at 0 K, without vibrations or spin–orbit coupling. The cell is a periodic bicrystal of 44 atoms, with two equivalent boundaries about 12 Å apart. r²SCAN relaxed its atoms (to 0.01 eV/Å, from a shaken start in place of the program's test for saddles) and its third vector, with the other two held at r²SCAN's bulk lattice. The boundary's energy is the bicrystal's excess over the perfect crystal, on the same k-points in the plane. The work of separation is the energy to part one boundary into two faces in the same repeat, so it has no plastic work and no larger reconstruction. The faces are as the cut leaves them, and may keep part of the boundary. r²SCAN relaxed the faces on a coarser mesh, and their energy is on the bicrystal's. The values in PBEsol and RPBE are single points on r²SCAN's structures, scaled evenly to each method's own bulk volume. The bicrystal's mesh has 106 k-points, a Gaussian smearing of 0.15 eV is extrapolated to none, and the smooth cutoff's middle is 450 eV in r²SCAN, 450 eV in PBEsol and 450 eV in RPBE. The search for lower electronic states was on for these energies.", "search": "Potentials only proposed the structures. 2,340 trials, many with annealing, varied the grains' slide and the boundary's number of atoms, in repeats of up to 2 coincidence cells. Most ran on the learned potential NEP89, and the learned potential PET-MAD ranked the best. The first two searches, which were independent, ended on the same energy. r²SCAN relaxed 6 candidates, and this is the lowest that ended soundly, or the simplest within 0.003 J/m² plus 0.7% of it. The cut is the weakest that the potential found among 27 flat and wavy ones.", "lab_check": "This sort missed its lab check, of clean boundaries in metals. The median of three of our higher-energy boundaries stood for a polycrystal. The energies were measured hot, and ours are at 0 K. Works of separation are unchecked.", "our_tests": "These are of samples from all our crystals. Of 62 boundaries searched again, about three times as long and from other seeds, 4 fell by 3 to 5% in energy and no other by over 1%. In 30, grains 1.7 times as thick changed the energy by 1.3% on average (at most 6.5%), and the excess volume by 0.03 Å (10% of its mean). Relaxing 13 again, with no symmetry and the program's own tolerances and test for saddles, left 12 within 0.5%, while one grain of the other transformed. On six, VASP's r²SCAN was within 3% of our DFT code's in the work of separation, and in the energy within 4%, or 0.003 J/m² for a twin of 0.02.", "geometry": {"relation": "The upper grain is the lower one turned by 180° about the boundary's normal.", "disorientation_deg": 38.2, "lower_grain's_directions": {"x": "[-111]", "y": "[1-45]"}, "r²SCAN_lattice_constants_A": [4.105, 4.105, 4.105], "in_series": ["symmetric tilt about [-111], at 38.2° (the tilt angle, which is 0° on (110))", "symmetric tilt about [11-2], at 135.6° (the tilt angle, which is 0° on (1-10))"]}, "boundary_energy_J_m2": {"r²SCAN": 0.533, "PBEsol": 0.647, "RPBE": 0.422}, "work_of_separation_J_m2": {"r²SCAN": 1.64, "PBEsol": 1.77, "RPBE": 0.93}, "agreement": "The methods agree on the sign of the boundary's energy, and span 42% of r²SCAN's value. The methods agree on the sign of the work of separation, and span 51% of r²SCAN's value.", "r²SCAN_plain_faces": {"about": "r²SCAN relaxed the perfect crystal's slab, 14 Å thick or more and in its smallest repeat, at the flat cut on this plane that the potential found weakest. Where the grains' planes differ, it's the mean of their two slabs. The work to those faces is the work of that cleaving less the boundary's energy.", "work_of_cleaving_the_perfect_crystal_J_m2": 2.16, "work_of_separation_to_those_faces_J_m2": 1.62}, "r²SCAN_form": {"about": "A bond joins atoms within 3.5 Å. An atom is disturbed if its nearest shells, of twelve or more atoms, lie, as a root mean square, over a tenth of the shortest bond from their places in either grain. A hole's radius is the distance from its middle to the nearest nucleus. Counts are for one boundary.", "excess_volume_A3_per_A2": 0.3, "repeat_in_coincidence_cells": 1, "repeat's_area_A2": 31.5, "the_boundary's_plane_is": "no mirror or glide plane", "disturbed_atoms_per_nm2": 31.7, "net_bonds_missing_per_nm2": 15.9, "bonds_cut_in_separation_per_nm2": 34.9, "shortest_distances_A": {"bicrystal": {"Ag–Ag": 2.69}, "bulk": {"Ag–Ag": 2.9}}, "roomiest_hole's_radius_A": {"bicrystal": 2.28, "bulk": 2.05}}, "r²SCAN_sites": {"about": "The 12 most disturbed of the boundary's unlike sites, and then the bulk's.", "columns": ["element", "height_over_the_boundary_A", "in_each_repeat", "bonds", "shortest_bond_A", "mean_bond_A", "voronoi_volume_A3", "bader_charge_e"], "rows": [["Ag", 0.56, 1, 10, 2.69, 2.84, 17.3, -0.04], ["Ag", -0.63, 1, 11, 2.73, 2.91, 17.8, -0.02], ["Ag", -1.09, 1, 10, 2.69, 2.88, 18.4, 0.0], ["Ag", 0.78, 1, 11, 2.75, 2.93, 18.8, 0.0], ["Ag", 1.19, 1, 12, 2.82, 3.01, 19.5, 0.02], ["Ag", -1.74, 1, 11, 2.7, 2.88, 17.5, -0.02], ["Ag", 2.04, 1, 11, 2.73, 2.88, 17.6, -0.01], ["Ag", -1.94, 1, 12, 2.83, 2.97, 18.8, 0.02], ["Ag", 2.51, 1, 11, 2.78, 2.89, 18.0, 0.0], ["Ag", -2.74, 1, 11, 2.8, 2.88, 17.9, 0.0], ["Ag", 3.12, 1, 12, 2.74, 2.91, 17.3, 0.0], ["Ag", -3.32, 1, 12, 2.83, 2.89, 17.1, -0.01], ["Ag", "bulk", null, 12, 2.9, 2.9, 17.3, 0.0]]}, "r²SCAN_other_forms": [{"repeat_in_coincidence_cells": 2, "boundary_energy_J_m2": 0.583, "excess_volume_A3_per_A2": 0.36}], "r²SCAN_structure": {"about": "The relaxed bicrystal, in Cartesian Å. One boundary lies at z = 12.37, and the other at about 0.", "cell": [[4.74, 4.434, 0.0], [-2.37, 4.434, 0.0], [0.0, 0.0, 24.736]], "atoms": ["Ag 1.98 3.22 0.56", "Ag -0.27 4.87 0.78", "Ag -0.44 1.91 1.19", "Ag 2.02 8.02 2.04", "Ag 2.02 5.21 2.51", "Ag 1.99 2.25 3.12", "Ag -0.34 3.85 3.54", "Ag -0.37 1.04 4.15", "Ag 2.01 7.05 4.74", "Ag 1.99 4.20 5.25", "Ag -0.37 5.76 5.83", "Ag -0.37 2.93 6.34", "Ag 4.37 4.51 6.89", "Ag 1.97 6.09 7.48", "Ag 1.98 3.27 7.97", "Ag -0.36 4.82 8.60", "Ag -0.41 1.95 9.05", "Ag 1.97 7.99 9.63", "Ag 1.99 5.22 10.43", "Ag 1.99 2.40 10.63", "Ag -0.43 3.69 11.28", "Ag -0.19 0.97 11.74", "Ag 0.39 5.65 12.93", "Ag 2.64 4.00 13.14", "Ag 2.81 6.96 13.56", "Ag 0.35 0.85 14.41", "Ag 0.35 3.66 14.88", "Ag 0.38 6.62 15.49", "Ag 2.71 5.02 15.91", "Ag 2.74 7.83 16.52", "Ag 0.36 1.82 17.10", "Ag 0.38 4.67 17.61", "Ag 2.74 3.11 18.19", "Ag 2.74 5.94 18.71", "Ag -2.00 4.36 19.26", "Ag 0.40 2.78 19.85", "Ag 0.39 5.59 20.34", "Ag 2.73 4.05 20.96", "Ag 2.78 6.92 21.41", "Ag 0.40 0.88 22.00", "Ag 0.38 3.64 22.79", "Ag 0.38 6.47 23.00", "Ag 2.80 5.18 23.65", "Ag 2.56 7.90 24.11"]}, "run_times": ["search for the boundary's low forms, on the learned potential NEP89 (in LAMMPS) and the learned potential PET-MAD, 2 runs: 278 to 324 s each on 16 vCPUs (AMD EPYC, Intel Xeon).", "r²SCAN relaxation of the bulk, in our DFT code (1 atoms): 17 s on 16 vCPUs (AMD EPYC).", "r²SCAN relaxation of one form of the boundary, with single points of it and of the perfect crystal, in our DFT code, 6 runs (44 to 94 atoms): 152 to 1,065 s each on 16 vCPUs (AMD EPYC, AMD EPYC 9755, Intel Xeon).", "r²SCAN single points of the bicrystal and the perfect crystal, in our DFT code, 2 runs (44 to 94 atoms): 495 to 2,691 s each on 16 vCPUs (AMD EPYC 9755, Intel Xeon).", "search for the weakest cut, on the learned potential PET-MAD (44 atoms): 38 s on 16 vCPUs (Intel Xeon).", "r²SCAN relaxation and single point of the cleaved cell, in our DFT code, 2 runs (26 to 44 atoms): 132 to 890 s each on 16 vCPUs (AMD EPYC, Intel Xeon).", "PBEsol relaxation of the bulk, in our DFT code (1 atoms): 20 s on 16 vCPUs (AMD EPYC).", "PBEsol single points of the bicrystal and the perfect crystal, in our DFT code (44 atoms): 172 s on 16 vCPUs (AMD EPYC).", "PBEsol single point of the cleaved cell, in our DFT code (44 atoms): 241 s on 16 vCPUs (Intel Xeon).", "RPBE relaxation of the bulk, in our DFT code (1 atoms): 13 s on 16 vCPUs (AMD EPYC).", "RPBE single points of the bicrystal and the perfect crystal, in our DFT code (44 atoms): 156 s on 16 vCPUs (AMD EPYC).", "RPBE single point of the cleaved cell, in our DFT code (44 atoms): 522 s on 16 vCPUs (Intel Xeon).", "search for the perfect crystal's weakest flat cut, on the learned potential PET-MAD (26 atoms): 22 s on 8 vCPUs (AMD EPYC)."]}